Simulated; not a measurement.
{"material": "amorphous Mg₀.₇Y₀.₃O₀.₈₄N₀.₂₁ on 4H-SiC", "family": "amorphous insulators on GaN and silicon carbide", "design": {"channel": "4H-SiC", "host": "Mg", "guest": "Y", "share": 0.3, "nitrogen": 0.2}, "what": "one periodic stack of amorphous Mg₀.₇Y₀.₃O₀.₈₄N₀.₂₁ and 4H-SiC(0001), with two interfaces", "formula": "Mg40Y17C120H24N15O55Si120", "method": "Quenched from the melt with the learned potential PET-MAD, and partly relaxed in r²SCAN with the channel's inner planes held. The barriers use this stack's line-up, HSE06 edges for the channel, and dielectric-dependent PBE0 edges for the vibrating glass. The channel is two mirrored halves, whose backs are capped with hydrogen and face each other across a gap.", "check_against_measurements": {"summary": "Barriers for holes were compared with 18 photoemission values from three groups, mostly of simple oxides on GaN. A change of insulator within one group's values was 0.63 eV off, against 1.03 eV for predicting no change, but among the metal oxides alone it was hardly better than predicting no change. Barriers for electrons failed the same check (1.6 eV off, no better than no change), and oxynitrides, the interface's own dipole and the other properties are unchecked.", "properties": {"barrier for holes": {"bar": "missed, with an error in a change of 0.63 eV, where 0.5 was allowed and predicting no change gives 1.03", "least_change_taken_as_resolved": "0.65 eV"}}, "failed": {"barrier for electrons": "an error in a change of 1.63 eV, against a bar of 0.50 and 1.60 for predicting no change"}}, "known_limit": "Against 12 measured cases on GaN and SiC, ten of this method's conduction edges were within about 0.8 eV, as often high as low. MgO's was about 3 eV too low, and that of an oxide of Al and Ti 1.5 eV too high. So a change in the barrier for electrons between insulators was no better than predicting none.", "caveats": ["By our own rule, a cell is partly crystallised if its cations' strongest Bragg peak is over half a perfect crystal's. Glassy ones have 0.15 to 0.4 of it, and some lie between.", "The hybrid's gaps of these glasses can miss those of real films by about 2 eV either way. Silica's is 9.9 eV against a measured 8.9 (Afanas'ev and Stesmans, 2000), and MgO's barriers on GaN are 2.3 eV for holes and 0.1 for electrons, against a measured 1.2 and 2.8 (Supardan and colleagues, 2019)."], "why_null": "On GaN, this method put the conduction edge about 3 eV too low for MgO, and 1.5 eV too high for an oxide of Al and Ti, so it gives no barrier for electrons for insulators like those.", "quench_ps": 13.8, "partly_crystallised": false, "strongest_bragg_peak_of_the_cations": 0.437, "barriers_ev": {"electrons": null, "holes": 0.793}, "r2scan_gap_at_one_k_point_ev": 0.678, "largest_force_left_ev_angstrom": 0.069, "structure_from_learned_potential": {"lattice_angstrom": [[9.228, 5.328, 0.0], [-9.228, 5.328, 0.0], [0.0, 0.0, 46.647]], "sites_fractional": [["Si", 0.0021, 0.5073, 0.5875], ["Si", 0.1703, 0.84, 0.5877], ["Si", 0.0053, 0.0092, 0.5867], ["Si", 0.1725, 0.3423, 0.5877], ["Si", 0.3339, 0.6733, 0.5893], ["Si", 0.3372, 0.1759, 0.5876], ["Si", 0.5024, 0.5078, 0.59], ["Si", 0.668, 0.8373, 0.5881], ["Si", 0.504, 0.0053, 0.5883], ["Si", 0.6699, 0.3372, 0.5884], ["Si", 0.8343, 0.6731, 0.5874], ["Si", 0.836, 0.173, 0.5877], ["C", 0.1676, 0.6729, 0.5738], ["C", 0.3362, 0.0067, 0.5745], ["C", 0.1703, 0.174, 0.5735], ["C", 0.3362, 0.5068, 0.5742], ["C", 0.5027, 0.8379, 0.5743], ["C", 0.5031, 0.3398, 0.5744], ["C", 0.6688, 0.6725, 0.5741], ["C", 0.8353, 0.0048, 0.5743], ["C", 0.6701, 0.1709, 0.5738], ["C", 0.8357, 0.5066, 0.5739], ["C", 0.0028, 0.8395, 0.5741], ["C", 0.0028, 0.3392, 0.5743], ["Si", 0.1668, 0.6676, 0.5338], ["Si", 0.3346, 0.0012, 0.5339], ["Si", 0.1676, 0.1682, 0.5334], ["Si", 0.3341, 0.5013, 0.5342], ["Si", 0.5004, 0.8342, 0.534], ["Si", 0.5004, 0.3346, 0.5342], ["Si", 0.6663, 0.6672, 0.5339], ["Si", 0.8331, 0.0005, 0.5337], ["Si", 0.6665, 0.1666, 0.5337], ["Si", 0.8335, 0.5011, 0.5338], ["Si", 0.0003, 0.834, 0.5337], ["Si", 0.0005, 0.3345, 0.5338], ["C", 0.1667, 0.5, 0.5201], ["C", 0.3333, 0.8333, 0.5201], ["C", 0.1667, 1.0, 0.5201], ["C", 0.3333, 0.3333, 0.5201], ["C", 0.5, 0.6667, 0.5201], ["C", 0.5, 0.1667, 0.5201], ["C", 0.6667, 0.5, 0.5201], ["C", 0.8333, 0.8333, 0.5201], ["C", 0.6667, 1.0, 0.5201], ["C", 0.8333, 0.3333, 0.5201], ["C", 0.0, 0.6667, 0.5201], ["C", 0.0, 0.1667, 0.5201], ["Si", 0.1667, 0.5, 0.4795], ["Si", 0.3333, 0.8333, 0.4795], ["Si", 0.1667, 1.0, 0.4795], ["Si", 0.3333, 0.3333, 0.4795], ["Si", 0.5, 0.6667, 0.4795], ["Si", 0.5, 0.1667, 0.4795], ["Si", 0.6667, 0.5, 0.4795], ["Si", 0.8333, 0.8333, 0.4795], ["Si", 0.6667, 1.0, 0.4795], ["Si", 0.8333, 0.3333, 0.4795], ["Si", 0.0, 0.6667, 0.4795], ["Si", 0.0, 0.1667, 0.4795], ["C", 0.1667, 0.6667, 0.466], ["C", 0.3333, 0.0, 0.466], ["C", 0.1667, 0.1667, 0.466], ["C", 0.3333, 0.5, 0.466], ["C", 0.5, 0.8333, 0.466], ["C", 0.5, 0.3333, 0.466], ["C", 0.6667, 0.6667, 0.466], ["C", 0.8333, 0.0, 0.466], ["C", 0.6667, 0.1667, 0.466], ["C", 0.8333, 0.5, 0.466], ["C", 0.0, 0.8333, 0.466], ["C", 0.0, 0.3333, 0.466], ["Si", 0.1667, 0.6667, 0.4255], ["Si", 0.3333, 0.0, 0.4255], ["Si", 0.1667, 0.1667, 0.4255], ["Si", 0.3333, 0.5, 0.4255], ["Si", 0.5, 0.8333, 0.4255], ["Si", 0.5, 0.3333, 0.4255], ["Si", 0.6667, 0.6667, 0.4255], ["Si", 0.8333, 0.0, 0.4255], ["Si", 0.6667, 0.1667, 0.4255], ["Si", 0.8333, 0.5, 0.4255], ["Si", 0.0, 0.8333, 0.4255], ["Si", 0.0, 0.3333, 0.4255], ["C", 1.0, 0.5, 0.4122], ["C", 0.1667, 0.8333, 0.4122], ["C", 0.0, 0.0, 0.4122], ["C", 0.1667, 0.3333, 0.4122], ["C", 0.3333, 0.6667, 0.4122], ["C", 0.3333, 0.1667, 0.4122], ["C", 0.5, 0.5, 0.4122], ["C", 0.6667, 0.8333, 0.4122], ["C", 0.5, 1.0, 0.4122], ["C", 0.6667, 0.3333, 0.4122], ["C", 0.8333, 0.6667, 0.4122], ["C", 0.8333, 0.1667, 0.4122], ["Si", 1.0, 0.5, 0.3716], ["Si", 0.1667, 0.8333, 0.3716], ["Si", 0.0, 0.0, 0.3716], ["Si", 0.1667, 0.3333, 0.3716], ["Si", 0.3333, 0.6667, 0.3716], ["Si", 0.3333, 0.1667, 0.3716], ["Si", 0.5, 0.5, 0.3716], ["Si", 0.6667, 0.8333, 0.3716], ["Si", 0.5, 1.0, 0.3716], ["Si", 0.6667, 0.3333, 0.3716], ["Si", 0.8333, 0.6667, 0.3716], ["Si", 0.8333, 0.1667, 0.3716], ["C", 0.1667, 0.6667, 0.3581], ["C", 0.3333, 0.0, 0.3581], ["C", 0.1667, 0.1667, 0.3581], ["C", 0.3333, 0.5, 0.3581], ["C", 0.5, 0.8333, 0.3581], ["C", 0.5, 0.3333, 0.3581], ["C", 0.6667, 0.6667, 0.3581], ["C", 0.8333, 0.0, 0.3581], ["C", 0.6667, 0.1667, 0.3581], ["C", 0.8333, 0.5, 0.3581], ["C", 0.0, 0.8333, 0.3581], ["C", 0.0, 0.3333, 0.3581], ["H", 0.1667, 0.6667, 0.3351], ["H", 0.3333, 0.0, 0.3351], ["H", 0.1667, 0.1667, 0.3351], ["H", 0.3333, 0.5, 0.3351], ["H", 0.5, 0.8333, 0.3351], ["H", 0.5, 0.3333, 0.3351], ["H", 0.6667, 0.6667, 0.3351], ["H", 0.8333, 0.0, 0.3351], ["H", 0.6667, 0.1667, 0.3351], ["H", 0.8333, 0.5, 0.3351], ["H", 0.0, 0.8333, 0.3351], ["H", 0.0, 0.3333, 0.3351], ["Si", 0.9951, 0.4976, 0.001], ["Si", 0.1658, 0.8291, 0.9988], ["Si", 0.0003, 0.0013, 0.9992], ["Si", 0.1686, 0.3384, 0.9989], ["Si", 0.3327, 0.6654, 0.0026], ["Si", 0.329, 0.1656, 0.9979], ["Si", 0.5024, 0.5009, 0.9968], ["Si", 0.6641, 0.8358, 0.9984], ["Si", 0.4994, 0.0042, 0.9987], ["Si", 0.6665, 0.3336, 0.0001], ["Si", 0.8343, 0.6686, 0.9995], ["Si", 0.8331, 0.1686, 0.0007], ["C", 0.1634, 0.6642, 0.0143], ["C", 0.3302, 0.9999, 0.0124], ["C", 0.1654, 0.1684, 0.0126], ["C", 0.336, 0.4995, 0.0138], ["C", 0.4988, 0.8364, 0.0139], ["C", 0.4966, 0.3319, 0.0127], ["C", 0.6665, 0.668, 0.0127], ["C", 0.834, 0.0012, 0.0132], ["C", 0.6664, 0.1671, 0.014], ["C", 0.8318, 0.5017, 0.0141], ["C", 0.0016, 0.8352, 0.013], ["C", 0.0004, 0.3341, 0.0139], ["Si", 0.1659, 0.6665, 0.0542], ["Si", 0.3328, 0.0001, 0.0531], ["Si", 0.1667, 0.1671, 0.0533], ["Si", 0.3344, 0.4994, 0.0537], ["Si", 0.5004, 0.8344, 0.0538], ["Si", 0.4997, 0.3332, 0.0531], ["Si", 0.6661, 0.6665, 0.0531], ["Si", 0.8334, 0.9998, 0.0535], ["Si", 0.6663, 0.1669, 0.0539], ["Si", 0.8322, 0.4999, 0.054], ["Si", 0.0004, 0.8338, 0.0535], ["Si", 0.0004, 0.3334, 0.054], ["C", 0.1667, 0.5, 0.0674], ["C", 0.3333, 0.8333, 0.0674], ["C", 0.1667, 1.0, 0.0674], ["C", 0.3333, 0.3333, 0.0674], ["C", 0.5, 0.6667, 0.0674], ["C", 0.5, 0.1667, 0.0674], ["C", 0.6667, 0.5, 0.0674], ["C", 0.8333, 0.8333, 0.0674], ["C", 0.6667, 1.0, 0.0674], ["C", 0.8333, 0.3333, 0.0674], ["C", 0.0, 0.6667, 0.0674], ["C", 0.0, 0.1667, 0.0674], ["Si", 0.1667, 0.5, 0.108], ["Si", 0.3333, 0.8333, 0.108], ["Si", 0.1667, 1.0, 0.108], ["Si", 0.3333, 0.3333, 0.108], ["Si", 0.5, 0.6667, 0.108], ["Si", 0.5, 0.1667, 0.108], ["Si", 0.6667, 0.5, 0.108], ["Si", 0.8333, 0.8333, 0.108], ["Si", 0.6667, 1.0, 0.108], ["Si", 0.8333, 0.3333, 0.108], ["Si", 0.0, 0.6667, 0.108], ["Si", 0.0, 0.1667, 0.108], ["C", 0.1667, 0.6667, 0.1215], ["C", 0.3333, 0.0, 0.1215], ["C", 0.1667, 0.1667, 0.1215], ["C", 0.3333, 0.5, 0.1215], ["C", 0.5, 0.8333, 0.1215], ["C", 0.5, 0.3333, 0.1215], ["C", 0.6667, 0.6667, 0.1215], ["C", 0.8333, 0.0, 0.1215], ["C", 0.6667, 0.1667, 0.1215], ["C", 0.8333, 0.5, 0.1215], ["C", 0.0, 0.8333, 0.1215], ["C", 0.0, 0.3333, 0.1215], ["Si", 0.1667, 0.6667, 0.1619], ["Si", 0.3333, 0.0, 0.1619], ["Si", 0.1667, 0.1667, 0.1619], ["Si", 0.3333, 0.5, 0.1619], ["Si", 0.5, 0.8333, 0.1619], ["Si", 0.5, 0.3333, 0.1619], ["Si", 0.6667, 0.6667, 0.1619], ["Si", 0.8333, 0.0, 0.1619], ["Si", 0.6667, 0.1667, 0.1619], ["Si", 0.8333, 0.5, 0.1619], ["Si", 0.0, 0.8333, 0.1619], ["Si", 0.0, 0.3333, 0.1619], ["C", 1.0, 0.5, 0.1753], ["C", 0.1667, 0.8333, 0.1753], ["C", 0.0, 0.0, 0.1753], ["C", 0.1667, 0.3333, 0.1753], ["C", 0.3333, 0.6667, 0.1753], ["C", 0.3333, 0.1667, 0.1753], ["C", 0.5, 0.5, 0.1753], ["C", 0.6667, 0.8333, 0.1753], ["C", 0.5, 1.0, 0.1753], ["C", 0.6667, 0.3333, 0.1753], ["C", 0.8333, 0.6667, 0.1753], ["C", 0.8333, 0.1667, 0.1753], ["Si", 1.0, 0.5, 0.2159], ["Si", 0.1667, 0.8333, 0.2159], ["Si", 0.0, 0.0, 0.2159], ["Si", 0.1667, 0.3333, 0.2159], ["Si", 0.3333, 0.6667, 0.2159], ["Si", 0.3333, 0.1667, 0.2159], ["Si", 0.5, 0.5, 0.2159], ["Si", 0.6667, 0.8333, 0.2159], ["Si", 0.5, 1.0, 0.2159], ["Si", 0.6667, 0.3333, 0.2159], ["Si", 0.8333, 0.6667, 0.2159], ["Si", 0.8333, 0.1667, 0.2159], ["C", 0.1667, 0.6667, 0.2294], ["C", 0.3333, 0.0, 0.2294], ["C", 0.1667, 0.1667, 0.2294], ["C", 0.3333, 0.5, 0.2294], ["C", 0.5, 0.8333, 0.2294], ["C", 0.5, 0.3333, 0.2294], ["C", 0.6667, 0.6667, 0.2294], ["C", 0.8333, 0.0, 0.2294], ["C", 0.6667, 0.1667, 0.2294], ["C", 0.8333, 0.5, 0.2294], ["C", 0.0, 0.8333, 0.2294], ["C", 0.0, 0.3333, 0.2294], ["H", 0.1667, 0.6667, 0.2524], ["H", 0.3333, 0.0, 0.2524], ["H", 0.1667, 0.1667, 0.2524], ["H", 0.3333, 0.5, 0.2524], ["H", 0.5, 0.8333, 0.2524], ["H", 0.5, 0.3333, 0.2524], ["H", 0.6667, 0.6667, 0.2524], ["H", 0.8333, 0.0, 0.2524], ["H", 0.6667, 0.1667, 0.2524], ["H", 0.8333, 0.5, 0.2524], ["H", 0.0, 0.8333, 0.2524], ["H", 0.0, 0.3333, 0.2524], ["O", 0.3061, 0.6386, 0.8521], ["Mg", 0.3091, 0.4595, 0.8691], ["Mg", 0.5134, 0.1387, 0.8108], ["Y", 0.8623, 0.7706, 0.7517], ["Mg", 0.571, 0.1718, 0.8816], ["O", 0.6139, 0.86, 0.8359], ["Y", 0.2571, 0.1432, 0.7622], ["N", 0.6431, 0.5742, 0.7335], ["N", 0.5021, 0.3526, 0.6801], ["Y", 0.0073, 0.6833, 0.6544], ["O", 0.6629, 0.1768, 0.6818], ["O", 0.4144, 0.9035, 0.796], ["O", 0.0272, 0.7393, 0.7312], ["Mg", 0.6486, 0.4452, 0.7682], ["Mg", 0.3217, 0.1887, 0.6995], ["O", 0.7111, 0.1007, 0.7481], ["Mg", 0.0133, 0.187, 0.6472], ["O", 0.8337, 0.1742, 0.9658], ["Mg", 0.2253, 0.4291, 0.7546], ["Mg", 0.6685, 0.4984, 0.6432], ["N", 0.0899, 0.6306, 0.7924], ["Mg", 0.9756, 0.2878, 0.8874], ["N", 0.5071, 0.5169, 0.6258], ["Y", 0.07, 0.6188, 0.8653], ["O", 0.351, 0.0753, 0.7296], ["O", 0.3563, 0.8174, 0.7302], ["O", 0.2311, 0.3856, 0.9061], ["Mg", 0.9125, 0.9557, 0.8869], ["O", 0.0152, 0.0181, 0.7372], ["N", 0.7451, 0.8783, 0.7756], ["Mg", 0.8508, 0.3499, 0.6485], ["Mg", 0.768, 0.0673, 0.8413], ["Mg", 0.8559, 0.8615, 0.6437], ["O", 0.4742, 0.2763, 0.7853], ["Y", 0.4954, 0.7933, 0.8787], ["Y", 0.7064, 0.4216, 0.7078], ["N", 0.6789, 0.3331, 0.6237], ["N", 0.363, 0.5829, 0.785], ["O", 0.3416, 0.5217, 0.6786], ["Mg", 0.5172, 0.3173, 0.9488], ["Mg", 0.2045, 0.8469, 0.8079], ["O", 0.0021, 0.0044, 0.9634], ["Mg", 0.2028, 0.8562, 0.7088], ["N", 0.84, 0.5334, 0.8521], ["O", 0.0314, 0.2859, 0.7741], ["O", 0.8433, 0.6741, 0.9647], ["Mg", 0.3505, 0.5107, 0.9408], ["Mg", 0.4641, 0.484, 0.7075], ["Mg", 0.682, 0.6839, 0.9459], ["N", 0.7137, 0.611, 0.7971], ["O", 0.4956, 0.8427, 0.6764], ["O", 0.0116, 0.0194, 0.6218], ["O", 0.1757, 0.3525, 0.9643], ["Y", 0.7029, 0.5469, 0.886], ["N", 0.5101, 0.4965, 0.9602], ["O", 0.5023, 0.0116, 0.9643], ["Y", 0.5317, 0.0249, 0.7183], ["Mg", 0.6335, 0.9859, 0.7856], ["Mg", 0.4245, 0.7394, 0.8176], ["O", 0.1581, 0.8073, 0.9641], ["O", 0.7614, 0.1871, 0.8742], ["Mg", 0.1522, 0.3672, 0.6985], ["O", 0.8348, 0.6832, 0.623], ["O", 0.3286, 0.6603, 0.9679], ["O", 0.4517, 0.9645, 0.888], ["Y", 0.5013, 0.4186, 0.8254], ["Mg", 0.4839, 0.8379, 0.9482], ["O", 0.004, 0.8665, 0.6716], ["Mg", 0.8306, 0.0119, 0.946], ["Mg", 0.8892, 0.6008, 0.811], ["Mg", 0.1686, 0.5105, 0.6457], ["Mg", 0.3178, 0.673, 0.7008], ["O", 0.0042, 0.5104, 0.6227], ["O", 0.6285, 0.3306, 0.9137], ["O", 0.5209, 0.5453, 0.8646], ["O", 0.1607, 0.5172, 0.7273], ["O", 0.3871, 0.6877, 0.9173], ["O", 0.9844, 0.4534, 0.9081], ["Mg", 0.4825, 0.6724, 0.6462], ["Mg", 0.0001, 0.0125, 0.696], ["O", 0.8079, 0.4221, 0.7507], ["Y", 0.1562, 0.6207, 0.9362], ["O", 0.9316, 0.1205, 0.9122], ["O", 0.4951, 0.2293, 0.8468], ["O", 0.1221, 0.7473, 0.9054], ["O", 0.2839, 0.3234, 0.7285], ["Mg", 0.8262, 0.2771, 0.7729], ["O", 0.0235, 0.3924, 0.8506], ["N", 0.6616, 0.843, 0.9626], ["O", 0.9791, 0.4881, 0.9662], ["O", 0.1662, 0.1818, 0.6745], ["O", 0.6738, 0.8393, 0.624], ["O", 0.0154, 0.3492, 0.6691], ["O", 0.3172, 0.0029, 0.674], ["O", 0.1725, 0.8525, 0.6229], ["Mg", 0.2552, 0.9303, 0.8865], ["O", 0.1714, 0.8578, 0.8482], ["O", 0.855, 0.0075, 0.6711], ["O", 0.3265, 0.1763, 0.6229], ["N", 0.1343, 0.0263, 0.8955], ["O", 0.186, 0.7013, 0.6769], ["O", 0.1742, 0.3428, 0.6229], ["O", 0.2578, 0.322, 0.8349], ["Mg", 0.3, 0.7276, 0.7676], ["Y", 0.144, 0.4368, 0.8117], ["Mg", 0.574, 0.6612, 0.7698], ["Mg", 0.8083, 0.3322, 0.8432], ["Mg", 0.3411, 0.3577, 0.6486], ["Y", 0.5037, 0.1874, 0.6519], ["O", 0.3248, 0.1719, 0.9628], ["Mg", 0.3308, 0.8399, 0.6491], ["Y", 0.1597, 0.1883, 0.9295], ["O", 0.1747, 0.011, 0.7993], ["Y", 0.1534, 0.0736, 0.8439], ["Y", 0.6798, 0.0121, 0.6543], ["Y", 0.0095, 0.831, 0.9321], ["O", 0.821, 0.5024, 0.6704], ["O", 0.9142, 0.9945, 0.8448], ["Mg", 0.1693, 0.0164, 0.647], ["Mg", 0.765, 0.8215, 0.817], ["N", 0.725, 0.1814, 0.81], ["Mg", 0.0208, 0.5685, 0.7476], ["Mg", 0.8907, 0.0736, 0.758], ["O", 0.8432, 0.1764, 0.623], ["N", 0.7965, 0.762, 0.9081], ["Y", 0.8125, 0.3238, 0.9371], ["N", 0.3287, 0.6823, 0.6246]]}, "structure_after_r2scan": {"lattice_angstrom": [[9.228, 5.328, 0.0], [-9.228, 5.328, 0.0], [0.0, 0.0, 46.647]], "sites_fractional": [["Si", 0.001, 0.5032, 0.5875], ["Si", 0.167, 0.8337, 0.588], ["Si", 0.0045, 0.0052, 0.5868], ["Si", 0.1718, 0.3388, 0.5879], ["Si", 0.3318, 0.6695, 0.5895], ["Si", 0.3361, 0.1738, 0.5881], ["Si", 0.5017, 0.5048, 0.5904], ["Si", 0.6698, 0.8348, 0.5882], ["Si", 0.5025, 0.002, 0.5797], ["Si", 0.667, 0.3322, 0.5886], ["Si", 0.8332, 0.669, 0.5875], ["Si", 0.8371, 0.1684, 0.5876], ["C", 0.167, 0.6695, 0.574], ["C", 0.3343, 0.0031, 0.5747], ["C", 0.1698, 0.1708, 0.5739], ["C", 0.3356, 0.5045, 0.5745], ["C", 0.5024, 0.8342, 0.5743], ["C", 0.5019, 0.3365, 0.5747], ["C", 0.6679, 0.6697, 0.5743], ["C", 0.8352, 0.0016, 0.5743], ["C", 0.6707, 0.168, 0.5734], ["C", 0.8337, 0.5019, 0.5744], ["C", 0.002, 0.8361, 0.5744], ["C", 0.0019, 0.3357, 0.5745], ["Si", 0.166, 0.6663, 0.5338], ["Si", 0.3329, 0.0006, 0.5329], ["Si", 0.1677, 0.1683, 0.5336], ["Si", 0.3335, 0.5005, 0.5343], ["Si", 0.5005, 0.8325, 0.533], ["Si", 0.5001, 0.3348, 0.5343], ["Si", 0.6667, 0.6668, 0.534], ["Si", 0.8337, 0.9999, 0.5337], ["Si", 0.6679, 0.1673, 0.5326], ["Si", 0.8331, 0.5007, 0.534], ["Si", 0.9998, 0.8329, 0.5338], ["Si", 0.0008, 0.3338, 0.5339], ["C", 0.1667, 0.5, 0.5201], ["C", 0.3333, 0.8333, 0.5201], ["C", 0.1667, 1.0, 0.5201], ["C", 0.3333, 0.3333, 0.5201], ["C", 0.5, 0.6667, 0.5201], ["C", 0.5, 0.1667, 0.5201], ["C", 0.6667, 0.5, 0.5201], ["C", 0.8333, 0.8333, 0.5201], ["C", 0.6667, 1.0, 0.5201], ["C", 0.8333, 0.3333, 0.5201], ["C", 0.0, 0.6667, 0.5201], ["C", 0.0, 0.1667, 0.5201], ["Si", 0.1667, 0.5, 0.4795], ["Si", 0.3333, 0.8333, 0.4795], ["Si", 0.1667, 1.0, 0.4795], ["Si", 0.3333, 0.3333, 0.4795], ["Si", 0.5, 0.6667, 0.4795], ["Si", 0.5, 0.1667, 0.4795], ["Si", 0.6667, 0.5, 0.4795], ["Si", 0.8333, 0.8333, 0.4795], ["Si", 0.6667, 1.0, 0.4795], ["Si", 0.8333, 0.3333, 0.4795], ["Si", 0.0, 0.6667, 0.4795], ["Si", 0.0, 0.1667, 0.4795], ["C", 0.1667, 0.6667, 0.466], ["C", 0.3333, 0.0, 0.466], ["C", 0.1667, 0.1667, 0.466], ["C", 0.3333, 0.5, 0.466], ["C", 0.5, 0.8333, 0.466], ["C", 0.5, 0.3333, 0.466], ["C", 0.6667, 0.6667, 0.466], ["C", 0.8333, 0.0, 0.466], ["C", 0.6667, 0.1667, 0.466], ["C", 0.8333, 0.5, 0.466], ["C", 0.0, 0.8333, 0.466], ["C", 0.0, 0.3333, 0.466], ["Si", 0.1667, 0.6667, 0.4255], ["Si", 0.3333, 0.0, 0.4255], ["Si", 0.1667, 0.1667, 0.4255], ["Si", 0.3333, 0.5, 0.4255], ["Si", 0.5, 0.8333, 0.4255], ["Si", 0.5, 0.3333, 0.4255], ["Si", 0.6667, 0.6667, 0.4255], ["Si", 0.8333, 0.0, 0.4255], ["Si", 0.6667, 0.1667, 0.4255], ["Si", 0.8333, 0.5, 0.4255], ["Si", 0.0, 0.8333, 0.4255], ["Si", 0.0, 0.3333, 0.4255], ["C", 1.0, 0.5, 0.4122], ["C", 0.1667, 0.8333, 0.4122], ["C", 0.0, 0.0, 0.4122], ["C", 0.1667, 0.3333, 0.4122], ["C", 0.3333, 0.6667, 0.4122], ["C", 0.3333, 0.1667, 0.4122], ["C", 0.5, 0.5, 0.4122], ["C", 0.6667, 0.8333, 0.4122], ["C", 0.5, 1.0, 0.4122], ["C", 0.6667, 0.3333, 0.4122], ["C", 0.8333, 0.6667, 0.4122], ["C", 0.8333, 0.1667, 0.4122], ["Si", 1.0, 0.5, 0.3716], ["Si", 0.1667, 0.8333, 0.3716], ["Si", 0.0, 0.0, 0.3716], ["Si", 0.1667, 0.3333, 0.3716], ["Si", 0.3333, 0.6667, 0.3716], ["Si", 0.3333, 0.1667, 0.3716], ["Si", 0.5, 0.5, 0.3716], ["Si", 0.6667, 0.8333, 0.3716], ["Si", 0.5, 1.0, 0.3716], ["Si", 0.6667, 0.3333, 0.3716], ["Si", 0.8333, 0.6667, 0.3716], ["Si", 0.8333, 0.1667, 0.3716], ["C", 0.1667, 0.6667, 0.3581], ["C", 0.3333, 0.0, 0.3581], ["C", 0.1667, 0.1667, 0.3581], ["C", 0.3333, 0.5, 0.3581], ["C", 0.5, 0.8333, 0.3581], ["C", 0.5, 0.3333, 0.3581], ["C", 0.6667, 0.6667, 0.3581], ["C", 0.8333, 0.0, 0.3581], ["C", 0.6667, 0.1667, 0.3581], ["C", 0.8333, 0.5, 0.3581], ["C", 0.0, 0.8333, 0.3581], ["C", 0.0, 0.3333, 0.3581], ["H", 0.1667, 0.6667, 0.3351], ["H", 0.3333, 0.0, 0.3351], ["H", 0.1667, 0.1667, 0.3351], ["H", 0.3333, 0.5, 0.3351], ["H", 0.5, 0.8333, 0.3351], ["H", 0.5, 0.3333, 0.3351], ["H", 0.6667, 0.6667, 0.3351], ["H", 0.8333, 0.0, 0.3351], ["H", 0.6667, 0.1667, 0.3351], ["H", 0.8333, 0.5, 0.3351], ["H", 0.0, 0.8333, 0.3351], ["H", 0.0, 0.3333, 0.3351], ["Si", 0.9903, 0.4898, 0.9998], ["Si", 0.1632, 0.8241, 0.999], ["Si", 0.9983, 0.9965, 0.9997], ["Si", 0.1667, 0.3348, 0.9988], ["Si", 0.3305, 0.6621, 0.0023], ["Si", 0.3256, 0.1585, 0.9984], ["Si", 0.5012, 0.4975, 0.9968], ["Si", 0.6598, 0.8314, 0.9981], ["Si", 0.4956, 0.999, 0.9986], ["Si", 0.6652, 0.3311, 0.0085], ["Si", 0.8316, 0.6671, 0.9998], ["Si", 0.8332, 0.1649, 0.9999], ["C", 0.1596, 0.6583, 0.0137], ["C", 0.3284, 0.9956, 0.0125], ["C", 0.1643, 0.1653, 0.0124], ["C", 0.3348, 0.4963, 0.0134], ["C", 0.4964, 0.8335, 0.0138], ["C", 0.4951, 0.3276, 0.0124], ["C", 0.6639, 0.6647, 0.0127], ["C", 0.8313, 0.9973, 0.0128], ["C", 0.6654, 0.1639, 0.0136], ["C", 0.8305, 0.4997, 0.0142], ["C", 0.9999, 0.8313, 0.0131], ["C", 0.9984, 0.3299, 0.0134], ["Si", 0.1652, 0.665, 0.0538], ["Si", 0.3316, 0.9983, 0.0532], ["Si", 0.1658, 0.166, 0.0533], ["Si", 0.3342, 0.4995, 0.0536], ["Si", 0.4994, 0.8334, 0.0537], ["Si", 0.4984, 0.3325, 0.0544], ["Si", 0.6655, 0.6668, 0.0531], ["Si", 0.8334, 0.9993, 0.0533], ["Si", 0.6664, 0.1653, 0.0547], ["Si", 0.8337, 0.5009, 0.0549], ["Si", 0.0, 0.8336, 0.0536], ["Si", 0.0007, 0.3328, 0.0537], ["C", 0.1667, 0.5, 0.0674], ["C", 0.3333, 0.8333, 0.0674], ["C", 0.1667, 1.0, 0.0674], ["C", 0.3333, 0.3333, 0.0674], ["C", 0.5, 0.6667, 0.0674], ["C", 0.5, 0.1667, 0.0674], ["C", 0.6667, 0.5, 0.0674], ["C", 0.8333, 0.8333, 0.0674], ["C", 0.6667, 1.0, 0.0674], ["C", 0.8333, 0.3333, 0.0674], ["C", 0.0, 0.6667, 0.0674], ["C", 0.0, 0.1667, 0.0674], ["Si", 0.1667, 0.5, 0.108], ["Si", 0.3333, 0.8333, 0.108], ["Si", 0.1667, 1.0, 0.108], ["Si", 0.3333, 0.3333, 0.108], ["Si", 0.5, 0.6667, 0.108], ["Si", 0.5, 0.1667, 0.108], ["Si", 0.6667, 0.5, 0.108], ["Si", 0.8333, 0.8333, 0.108], ["Si", 0.6667, 1.0, 0.108], ["Si", 0.8333, 0.3333, 0.108], ["Si", 0.0, 0.6667, 0.108], ["Si", 0.0, 0.1667, 0.108], ["C", 0.1667, 0.6667, 0.1215], ["C", 0.3333, 0.0, 0.1215], ["C", 0.1667, 0.1667, 0.1215], ["C", 0.3333, 0.5, 0.1215], ["C", 0.5, 0.8333, 0.1215], ["C", 0.5, 0.3333, 0.1215], ["C", 0.6667, 0.6667, 0.1215], ["C", 0.8333, 0.0, 0.1215], ["C", 0.6667, 0.1667, 0.1215], ["C", 0.8333, 0.5, 0.1215], ["C", 0.0, 0.8333, 0.1215], ["C", 0.0, 0.3333, 0.1215], ["Si", 0.1667, 0.6667, 0.1619], ["Si", 0.3333, 0.0, 0.1619], ["Si", 0.1667, 0.1667, 0.1619], ["Si", 0.3333, 0.5, 0.1619], ["Si", 0.5, 0.8333, 0.1619], ["Si", 0.5, 0.3333, 0.1619], ["Si", 0.6667, 0.6667, 0.1619], ["Si", 0.8333, 0.0, 0.1619], ["Si", 0.6667, 0.1667, 0.1619], ["Si", 0.8333, 0.5, 0.1619], ["Si", 0.0, 0.8333, 0.1619], ["Si", 0.0, 0.3333, 0.1619], ["C", 1.0, 0.5, 0.1753], ["C", 0.1667, 0.8333, 0.1753], ["C", 0.0, 0.0, 0.1753], ["C", 0.1667, 0.3333, 0.1753], ["C", 0.3333, 0.6667, 0.1753], ["C", 0.3333, 0.1667, 0.1753], ["C", 0.5, 0.5, 0.1753], ["C", 0.6667, 0.8333, 0.1753], ["C", 0.5, 1.0, 0.1753], ["C", 0.6667, 0.3333, 0.1753], ["C", 0.8333, 0.6667, 0.1753], ["C", 0.8333, 0.1667, 0.1753], ["Si", 1.0, 0.5, 0.2159], ["Si", 0.1667, 0.8333, 0.2159], ["Si", 0.0, 0.0, 0.2159], ["Si", 0.1667, 0.3333, 0.2159], ["Si", 0.3333, 0.6667, 0.2159], ["Si", 0.3333, 0.1667, 0.2159], ["Si", 0.5, 0.5, 0.2159], ["Si", 0.6667, 0.8333, 0.2159], ["Si", 0.5, 1.0, 0.2159], ["Si", 0.6667, 0.3333, 0.2159], ["Si", 0.8333, 0.6667, 0.2159], ["Si", 0.8333, 0.1667, 0.2159], ["C", 0.1667, 0.6667, 0.2294], ["C", 0.3333, 0.0, 0.2294], ["C", 0.1667, 0.1667, 0.2294], ["C", 0.3333, 0.5, 0.2294], ["C", 0.5, 0.8333, 0.2294], ["C", 0.5, 0.3333, 0.2294], ["C", 0.6667, 0.6667, 0.2294], ["C", 0.8333, 0.0, 0.2294], ["C", 0.6667, 0.1667, 0.2294], ["C", 0.8333, 0.5, 0.2294], ["C", 0.0, 0.8333, 0.2294], ["C", 0.0, 0.3333, 0.2294], ["H", 0.1667, 0.6667, 0.2524], ["H", 0.3333, 0.0, 0.2524], ["H", 0.1667, 0.1667, 0.2524], ["H", 0.3333, 0.5, 0.2524], ["H", 0.5, 0.8333, 0.2524], ["H", 0.5, 0.3333, 0.2524], ["H", 0.6667, 0.6667, 0.2524], ["H", 0.8333, 0.0, 0.2524], ["H", 0.6667, 0.1667, 0.2524], ["H", 0.8333, 0.5, 0.2524], ["H", 0.0, 0.8333, 0.2524], ["H", 0.0, 0.3333, 0.2524], ["O", 0.3086, 0.6158, 0.853], ["Mg", 0.323, 0.4449, 0.8687], ["Mg", 0.5036, 0.107, 0.8117], ["Y", 0.8581, 0.7477, 0.7525], ["Mg", 0.5528, 0.1453, 0.8818], ["O", 0.6138, 0.8397, 0.8376], ["Y", 0.2507, 0.1204, 0.7635], ["N", 0.6404, 0.5535, 0.7346], ["N", 0.4979, 0.3389, 0.6811], ["Y", 0.0026, 0.6733, 0.6548], ["O", 0.6562, 0.1645, 0.6845], ["O", 0.4116, 0.8776, 0.7974], ["O", 0.0141, 0.7065, 0.7306], ["Mg", 0.6433, 0.4203, 0.7688], ["Mg", 0.3146, 0.1722, 0.7008], ["O", 0.705, 0.0753, 0.75], ["Mg", 0.0125, 0.1784, 0.6468], ["O", 0.8269, 0.163, 0.965], ["Mg", 0.2213, 0.4062, 0.7551], ["Mg", 0.666, 0.4873, 0.6429], ["N", 0.0859, 0.6054, 0.7936], ["Mg", 0.0325, 0.2868, 0.8874], ["N", 0.506, 0.5101, 0.6264], ["Y", 0.0736, 0.5963, 0.8662], ["O", 0.3397, 0.051, 0.7301], ["O", 0.349, 0.797, 0.7314], ["O", 0.2351, 0.359, 0.9045], ["Mg", 0.9141, 0.9455, 0.8876], ["O", 0.0116, 0.9941, 0.7379], ["N", 0.7433, 0.855, 0.7772], ["Mg", 0.8512, 0.3428, 0.6474], ["Mg", 0.7689, 0.0481, 0.8434], ["Mg", 0.8523, 0.8526, 0.6437], ["O", 0.4707, 0.2496, 0.7859], ["Y", 0.4975, 0.7763, 0.8804], ["Y", 0.7104, 0.4087, 0.7083], ["N", 0.6697, 0.3136, 0.624], ["N", 0.3611, 0.5595, 0.7855], ["O", 0.3384, 0.5085, 0.6792], ["Mg", 0.5111, 0.305, 0.9468], ["Mg", 0.2005, 0.8204, 0.8093], ["O", 0.0, 0.995, 0.9638], ["Mg", 0.196, 0.8369, 0.711], ["N", 0.8405, 0.51, 0.8536], ["O", 0.0278, 0.2607, 0.7748], ["O", 0.8369, 0.6678, 0.9652], ["Mg", 0.3478, 0.4982, 0.9408], ["Mg", 0.4612, 0.4677, 0.7088], ["Mg", 0.676, 0.6755, 0.9459], ["N", 0.7088, 0.5828, 0.7986], ["O", 0.4934, 0.835, 0.677], ["O", 0.0088, 0.0123, 0.622], ["O", 0.1734, 0.3467, 0.9637], ["Y", 0.7103, 0.5346, 0.8872], ["N", 0.5093, 0.4837, 0.9601], ["O", 0.5026, 0.0114, 0.9642], ["Y", 0.5261, 0.0055, 0.7204], ["Mg", 0.6321, 0.9613, 0.7878], ["Mg", 0.425, 0.7144, 0.8188], ["O", 0.156, 0.8016, 0.9643], ["O", 0.7482, 0.1669, 0.878], ["Mg", 0.1465, 0.3489, 0.6985], ["O", 0.8327, 0.6751, 0.6232], ["O", 0.3281, 0.6571, 0.9676], ["O", 0.4471, 0.9412, 0.8931], ["Y", 0.5011, 0.3901, 0.8261], ["Mg", 0.4757, 0.8344, 0.9465], ["O", 0.9993, 0.8562, 0.6716], ["Mg", 0.8291, 0.9983, 0.947], ["Mg", 0.8849, 0.5721, 0.8121], ["Mg", 0.1682, 0.5043, 0.6463], ["Mg", 0.3079, 0.6521, 0.7022], ["O", 0.004, 0.5052, 0.6228], ["O", 0.6298, 0.3128, 0.9142], ["O", 0.5286, 0.5205, 0.865], ["O", 0.1556, 0.495, 0.7282], ["O", 0.3764, 0.6638, 0.9167], ["O", 0.004, 0.4343, 0.9066], ["Mg", 0.4829, 0.6664, 0.6467], ["Mg", 0.9966, 0.9984, 0.6967], ["O", 0.8016, 0.3957, 0.7516], ["Y", 0.1443, 0.6018, 0.9382], ["O", 0.9306, 0.1156, 0.9131], ["O", 0.4587, 0.1813, 0.8477], ["O", 0.1037, 0.7208, 0.9063], ["O", 0.2809, 0.303, 0.7291], ["Mg", 0.8181, 0.2513, 0.7746], ["O", 0.0205, 0.3643, 0.8505], ["N", 0.6523, 0.8336, 0.9621], ["O", 0.96, 0.4691, 0.9653], ["O", 0.162, 0.1703, 0.675], ["O", 0.6722, 0.8389, 0.6241], ["O", 0.0114, 0.3373, 0.669], ["O", 0.3114, 0.9882, 0.674], ["O", 0.1716, 0.845, 0.6232], ["Mg", 0.2482, 0.905, 0.889], ["O", 0.1757, 0.8356, 0.8499], ["O", 0.8531, 0.9978, 0.6721], ["O", 0.327, 0.1677, 0.6235], ["N", 0.1324, 0.0098, 0.8972], ["O", 0.1782, 0.6807, 0.6776], ["O", 0.1736, 0.3377, 0.6232], ["O", 0.2605, 0.3037, 0.8354], ["Mg", 0.2975, 0.7033, 0.7687], ["Y", 0.1427, 0.4124, 0.8121], ["Mg", 0.5723, 0.6379, 0.7714], ["Mg", 0.8109, 0.3094, 0.8458], ["Mg", 0.3401, 0.35, 0.6492], ["Y", 0.4998, 0.1778, 0.6545], ["O", 0.3262, 0.1644, 0.9632], ["Mg", 0.3222, 0.8246, 0.6523], ["Y", 0.1606, 0.1706, 0.9315], ["O", 0.1723, 0.9845, 0.8001], ["Y", 0.1647, 0.0553, 0.8452], ["Y", 0.6825, 0.008, 0.6567], ["Y", 0.0028, 0.8153, 0.9328], ["O", 0.8157, 0.4893, 0.6699], ["O", 0.9187, 0.9804, 0.8458], ["Mg", 0.166, 0.0067, 0.647], ["Mg", 0.7653, 0.7997, 0.8185], ["N", 0.7193, 0.1581, 0.8124], ["Mg", 0.0153, 0.5432, 0.7491], ["Mg", 0.8877, 0.0501, 0.7593], ["O", 0.8373, 0.166, 0.6231], ["N", 0.7893, 0.7526, 0.908], ["Y", 0.8133, 0.2694, 0.9257], ["N", 0.3327, 0.6833, 0.625]]}, "definitions": "The barrier for holes is the channel's valence edge less the insulator's, and that for electrons is the insulator's conduction edge less the channel's. By our own rule, the glass's valence edge passes over one filled level for every 20 anions, which in oxides usually puts it 0.2 to 0.7 eV under the highest, and with nitrogen can put it further. Its conduction edge passes over up to as many empty levels that are spread over fewer than ten atoms.", "run_times": ["r²SCAN and HSE06 on the channel's crystal (8 atoms): 8 s on 16 vCPUs (Intel Xeon).", "melt, quench and vibrations of the glass with PET-MAD, 6 runs (123 atoms): 876 to 2,279 s each on 4 vCPUs (AMD EPYC, Intel Xeon).", "r²SCAN relaxation of the glass in the DFT code, 6 runs (123 atoms): 94 to 448 s each on 16 vCPUs (AMD EPYC, Intel Xeon).", "levels of the glass in the DFT code, once with HSE06 and twice with dielectric-dependent PBE0, 6 runs (123 atoms): 321 to 802 s each on 16 vCPUs (AMD EPYC, Intel Xeon).", "melt and quench of the insulator on the channel with PET-MAD, 10 runs (295 atoms): 813 to 1,459 s each on 16 vCPUs (AMD EPYC, Intel Xeon).", "r²SCAN relaxation of the stack in the DFT code, 10 runs (391 atoms): 237 to 589 s each on 16 vCPUs (AMD EPYC, Intel Xeon)."]}